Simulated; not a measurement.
{"formula": "ScPtZn", "space_group": "Cmcm", "property": "surface energy and work function", "of": {"face": "(0 1 0)", "terminations": ["2 Zn, with Pt at 0.92 Å beneath it as cut", "Pt, with Sc at 1.03 Å beneath it as cut"]}, "method": {"name": "r²SCAN on a slab", "program": "dft", "known_error": "In our r²SCAN tests, work functions were 0.2 eV too low on average and up to 0.7 (37 faces of 16 crystals), and five elements' mean surface energies within 21% of measurement; compounds' are untested."}, "notes": ["The surface stress is rough: in our test on one face of a metal, it went from 0.8 to 1.9 N/m with the mesh and the thickness.", "The cut breaks 27.1 Sc–Zn (2.99 to 3.16 Å), 18.0 Pt–Zn (2.65 Å) and 9.0 Sc–Pt (2.86 Å) bonds per nm², for the two new faces together.", "The slab's two sides differ, so its energy and stress are their means, and any pair of numbers is in the order of the terminations.", "The slab is bare and stoichiometric. A learned potential (PET-OMat) chose its cut and starting positions, from which r²SCAN relaxed it, with its middle held. A reconstruction may have been missed, and no other thickness was tried.", "The values leave out spin–orbit coupling."], "caution": "The crystal's structure or ground state is in some doubt; see the notes after the results.", "values": {"mean_surface_energy_J_per_m2": 1.44, "work_function_eV": [4.13, 3.84], "mean_tensile_surface_stress_averaged_over_directions_N_per_m": 1.3, "outer_atoms_move_out_from_slab_middle_A": [{"Zn": -0.15}, {"Pt": -0.22}]}, "structure": {"cell": {"a": 4.232, "b": 9.251, "c": 5.241}, "sites": [["Sc", "4c", 0, 0.29, 0.25], ["Pt", "4c", 0, 0.599, 0.25], ["Zn", "4a", 0, 0, 0]], "relaxed_in": "r²SCAN", "starting_structure": "a calculated one from the Materials Project", "slab": {"atoms": 18, "thickness_A": 13.9, "surface_cell": {"a": 4.23, "b": 5.24, "gamma": 90.0}}}, "ground_state": {"method": "r²SCAN", "program": "dft", "energy_above_hull_meV_per_atom": 0, "magnetic_order": "none"}, "notes_on_the_results": {"notes": ["Another cut of this face gives 1.51 J/m².", "The remaining notes are on the crystal's structure and ground state.", "Learned potentials relaxed some other structures of this formula and put them higher, and DFT didn't calculate them, so one may still be lower."]}, "run_times": {"this_property": ["The learned potential PET-OMat, first guess at the structure, which DFT may not use (6 atoms): 9 s on 4 vCPUs (AMD EPYC).", "The learned potential PET-OMat, screening and relaxations of candidate slabs, 3 runs (at most 112 atoms): from 43 s (1 face) to 3.5 min (13 faces) on 16 vCPUs (AMD EPYC), summing to 5.1 min.", "r²SCAN relaxation in a fixed cell, 5 runs (cell with vacuum): from 19 s (18 atoms, 63 k-points, 4 steps) to 63 s (36 atoms, 36 k-points, 5 steps) on 16 vCPUs (AMD EPYC), summing to 3.4 min.", "r²SCAN single point, 10 runs: from 11 s (6 atoms, 2,079 k-points) to 43 s (18 atoms, 169 k-points, cell with vacuum) on 16 vCPUs (AMD EPYC), summing to 4.3 min.", "Together these used 3.4 vCPU-hours.", "These runs were for 5 cuts of its faces together."]}}